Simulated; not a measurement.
{"formula": "Sr2NiPt3Sb4", "space_group": "P-4m2", "property": "orbital make-up of the electronic states", "method": {"name": "r²SCAN, with Löwdin's projections of the states", "program": "our DFT code", "known_error": "In our tests on 61 crystals, our DFT code and VASP agreed within 0.05 eV on a centre and 1 point on a share nine times in ten, but another choice of orbitals often changes a share by 10 to 60% of itself, and typically moves a centre by 0.1 eV, or by 0.3 for an early metal's d and 0.7 for a metal's p."}, "notes": ["Our DFT code projects the states on free atoms' orbitals, made orthogonal by Löwdin's method, and our own script averages over energy, so counts and shares are approximate.", "A shell's centre is the mean energy of the middle 80% of its filled states, over all its element's atoms, and its marks are the means around their 10% and 90% points. Its count includes its share of the bonds, so a formally empty shell has one too.", "Energies are from the Fermi level, and states are counted down to −12 eV, or −17 for Sb 5s and Sb 5p. A shell may have gaps between its marks, so its centre is a mean and needn't be a level. Weight in a distant band can pull a mark far out, and the centre too.", "Densities of states are of both spins, and are converged to about 5%, except beside narrow peaks and in dips. Those at the Fermi level are averaged over about 0.1 eV, so beside a steep edge they take in its tail.", "The rest of the states lies in shells that aren't named, such as most elements' outer s, or in no orbital, as between the atoms. Most metals' empty p shells aren't projected on, so their neighbours' counts and shares take in part of that weight.", "The empty d shell of Sr is projected on for the shares, and not for the counts.", "The d shell of Sr is wide enough to take in part of the neighbours' states, so its weight at the Fermi level can be too high.", "These states are calculated without spin–orbit coupling, which would split Pt 5d and Sb 5p."], "structure": {"cell": {"a": 4.637, "c": 10.643}, "sites": [["Sr", "2g", 0, 0.5, 0.2386], ["Ni", "1a", 0, 0, 0], ["Pt", "1b", 0.5, 0.5, 0], ["Pt", "2g", 0, 0.5, 0.6286], ["Sb", "1c", 0.5, 0.5, 0.5], ["Sb", "1d", 0, 0, 0.5], ["Sb", "2g", 0, 0.5, 0.8782]], "relaxed_in": "r²SCAN", "starting_structure": "a calculated one from the Alexandria database"}, "values": {"filled_shells": {"Ni 3d": {"electrons_per_atom": 9.0, "centre_eV": -1.41, "lower_mark_eV": -2.5, "upper_mark_eV": -0.5}, "Pt 5d": {"electrons_per_atom": 9.2, "centre_eV": -3.67, "lower_mark_eV": -5.4, "upper_mark_eV": -1.7}, "Sb 5s": {"electrons_per_atom": 1.7, "centre_eV": -9.91, "lower_mark_eV": -11.7, "upper_mark_eV": -3.3}, "Sb 5p": {"electrons_per_atom": 3.7, "centre_eV": -3.79, "lower_mark_eV": -6.3, "upper_mark_eV": -0.7}}, "states_at_the_fermi_level_per_eV_per_atom": 0.55, "mean_states_per_eV_per_atom_in_ranges_from_the_fermi_level": {"−1.5 to 0 eV": 0.79, "−0.3 to 0 eV": 0.61, "0 to 0.3 eV": 0.44, "0 to 1.5 eV": 0.34}, "shares_at_the_fermi_level_percent": {"Sb 5p": 34, "Ni 3d": 20, "Pt 5d": 19, "Sr 4d": 14, "Sb 5s": 5, "the rest": 9}, "states_at_the_fermi_level_per_eV_per_atom_of_its_element": {"Sr 4d": 0.38, "Ni 3d": 1.08, "Pt 5d": 0.34, "Sb 5s": 0.072, "Sb 5p": 0.46}}, "ground_state": {"method": "r²SCAN", "program": "our DFT code", "energy_above_hull_meV_per_atom": 42, "magnetic_order": "none"}, "notes_on_the_results": {"notes": ["Within 1.5 eV of the Fermi level the density of states, per eV and atom and averaged over about 0.1 eV, is highest (1.43) at −1.35 eV. It stays above half of that from −2.48 to −1.12 eV, which reaches beyond those 1.5 eV. Within 1.5 eV of the Fermi level it is lowest (0.24) at the upper end of that range."]}, "run_times": {"this_property": ["Our DFT code, r²SCAN single point with density of states, 2 runs (10 atoms, 256 k-points, 1,372-point k-mesh for the density of states): 40 to 41 s each on 16 vCPUs (AMD EPYC).", "Of these, the runs added for the analysis of the shells (methods run: r²SCAN) used 11 vCPU-minutes.", "Of these, the runs added for the analysis of the Fermi level (methods run: r²SCAN) used 11 vCPU-minutes.", "A calculation may also rest on runs that weren't added for it."]}}